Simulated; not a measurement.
{"material": "amorphous SiO₂/largely crystalline HfO₂ with an oxide layer of 50% La and 50% Li", "family": "dipole layers between amorphous silica and largely crystalline hafnia", "design": {"dopant": "La", "codopant": "Li", "share": 50}, "added_cations_1e14_per_cm2": {"La": 3.63, "Li": 3.63}, "method": "Learned potentials made this structure. NEP89 quenched the two films, and PET-MAD relaxed them, and then, with every mass set to 25 u, melted the middle of the stack at 5000 K, held it at 3200 K for 4.5 ps, cooled it to 1400 K in 9 ps and then to 100 K, and relaxed it. r²SCAN at 500 eV (PAW, Γ point, dipole correction) then relaxed it for up to 12 steps, towards 0.12 eV/Å. Atoms tagged 0 stayed where the potentials put them, and those tagged 2 moved as one body. The undoped stacks' and crystalline oxides' values were calculated beforehand in the DFT code, with the same PAW files. A threshold shift is the vacuum step of a blank, which is the same stack with a layer of HfO₂, less this stack's.", "check_against_measurements": "This method missed its check: for six elements, differences between mean shifts were 0.32 V off, where 0.25 was allowed and predicting no change gives 0.44. That supports a large change's direction, and not its size. The other quantities are unchecked. No measured shift was compared for Li.", "limits": "There is no silicon channel, gate metal or fixed charge, and the layer was put at the interface by hand. The potentials have no explicit long-range electrostatics. PET-MAD's energies favour large dipoles more than r²SCAN's do, so it probably exaggerates differences between layers. The slab's free faces can set its gap. The melt's height is fixed by an assumed volume for each oxide, which the added thickness mostly repeats.", "note": "This is one small glass. Its step scatters from glass to glass by 0.6 to 1.2 V, depending on the layer, so only the mean of many is a prediction. A state's shares are as the DFT code divides it among the atoms, and another division would give other shares.", "zero_of_the_shifts": "The blank only adds HfO₂ to HfO₂, which should shift nothing, yet its vacuum step lies 0.26 ± 0.05 V from that of the stack with no layer, for an unknown cause. So the zero of these shifts is unsure by about that much, and those from the blank were mostly more negative than the measured ones.", "threshold_shift_of_all_cells_V": {"mean": -0.989, "standard_error": 0.079, "cells": 128, "mean_from_the_stack_with_no_layer": -0.724}, "r2SCAN": {"vacuum_step_hafnia_less_silica_eV": -0.454, "slab_gap_eV": 4.55, "highest_filled_state_shares": {"Si": 0.0, "O": 0.95, "Hf": 0.03, "Li": 0.0, "La": 0.01}, "lowest_empty_state_shares": {"Si": 0.01, "O": 0.4, "Hf": 0.58, "Li": 0.0, "La": 0.01}, "threshold_shift_V": -0.965, "largest_force_left_eV_per_angstrom": 0.223, "dopants": {"La": {"effective_coordination_number": 5.77, "oxygen_bond_angstrom": 2.421, "share_of_its_oxygens_on_Si": 0.29, "share_of_its_oxygens_on_Hf": 0.83}, "Li": {"effective_coordination_number": 3.39, "oxygen_bond_angstrom": 1.987, "share_of_its_oxygens_on_Si": 0.62, "share_of_its_oxygens_on_Hf": 0.62}}, "Si_O_Si_bridges": 42, "oxygens_on_one_Si": 12, "O_O_bonds": 0}, "structure_from_the_learned_potentials": {"cell_angstrom": [10.5, 10.5, 28.0], "elements": "Si O O Si Si Si Si O O Si Si O Si O O O O O O Si O O Si O O O O Si O Si O Si O O O O O O Si O O O Si O Si O Si Si O Si O Si Si O O Si O O O O O O O Si O Si O O O O O O O O O Hf Hf Hf O O O Hf O Hf O Hf O Hf Hf Hf O O O Hf O O Hf Hf O O Hf Hf O O O Hf O O Hf O O Hf O O O O O Hf Hf O O Hf O O Hf O O Hf Hf O O O O O O O O O O O Hf O O O O O Li O O O La La O La O O La Li Li Li", "tags": "0001100000110101011101100110010111110111010011111000110111100100101010101212122222122221221121121121212111221112112121221122122221112112112111221111111111111111", "positions_angstrom": [[0.76, 0.581, 5.708], [4.452, 4.374, 7.874], [8.65, 3.185, 6.597], [3.101, 3.914, 11.975], [8.93, 3.429, 9.987], [4.683, 7.5, 6.407], [5.706, 1.906, 5.8], [0.191, 9.733, 6.415], [2.17, 0.05, 5.055], [8.631, 1.666, 6.008], [5.478, 6.897, 11.55], [2.972, 8.814, 9.964], [9.533, 9.768, 7.557], [7.013, 3.35, 12.581], [4.379, 6.017, 5.794], [8.977, 4.399, 11.325], [1.183, 1.844, 6.633], [9.808, 0.124, 11.689], [4.472, 6.625, 10.278], [6.634, 8.862, 9.802], [5.341, 3.475, 5.536], [5.828, 9.963, 8.88], [3.602, 6.142, 13.796], [3.704, 10.429, 7.31], [3.813, 7.754, 7.763], [1.533, 0.56, 10.378], [9.501, 8.081, 12.302], [9.352, 4.511, 7.201], [2.787, 3.875, 5.897], [7.743, 4.804, 12.346], [4.206, 8.718, 5.417], [5.734, 2.686, 13.392], [9.933, 2.134, 10.06], [4.464, 3.377, 12.635], [4.127, 9.796, 14.558], [3.106, 1.731, 14.237], [7.197, 1.58, 5.258], [5.888, 8.43, 11.184], [3.092, 4.499, 8.96], [2.517, 7.186, 14.38], [8.646, 0.603, 7.25], [3.503, 3.961, 10.395], [1.56, 3.396, 6.844], [2.054, 3.38, 8.39], [3.413, 7.371, 9.293], [2.801, 5.425, 12.539], [8.71, 9.408, 11.902], [2.964, 10.383, 10.537], [10.152, 10.085, 9.019], [7.62, 7.162, 7.556], [9.89, 1.242, 5.015], [4.726, 0.668, 8.34], [3.1, 0.229, 13.643], [1.757, 3.139, 12.384], [8.622, 8.436, 7.553], [10.436, 0.619, 10.26], [7.003, 7.403, 9.069], [3.938, 0.967, 9.696], [0.785, 4.822, 14.971], [9.582, 4.357, 8.797], [0.354, 4.46, 6.566], [5.851, 2.989, 14.95], [4.675, 0.869, 5.081], [4.265, 4.461, 6.25], [7.94, 9.558, 10.453], [3.661, 10.243, 5.685], [2.475, 6.018, 8.992], [8.454, 5.859, 6.972], [5.835, 1.116, 13.056], [5.608, 1.663, 7.417], [6.668, 5.8, 11.571], [6.298, 7.531, 6.669], [0.365, 8.36, 15.492], [6.556, 1.531, 22.983], [6.747, 8.444, 15.51], [5.118, 1.53, 21.457], [1.456, 2.956, 14.401], [10.373, 5.025, 21.453], [6.23, 10.278, 21.17], [9.0, 5.024, 22.921], [3.704, 6.785, 20.978], [10.368, 1.529, 21.454], [4.132, 5.113, 14.883], [5.115, 8.531, 21.463], [3.702, 10.283, 20.975], [7.703, 10.278, 22.555], [8.962, 3.269, 20.97], [3.748, 6.684, 18.697], [7.706, 6.777, 22.555], [7.706, 3.274, 22.553], [1.664, 10.039, 13.98], [7.677, 1.302, 18.744], [3.744, 8.535, 22.935], [0.912, 4.858, 17.01], [10.198, 1.547, 19.296], [8.956, 6.779, 20.971], [6.297, 1.71, 17.306], [9.022, 10.277, 18.874], [1.304, 8.53, 22.982], [9.69, 4.99, 19.363], [2.453, 6.779, 22.56], [6.244, 10.128, 14.546], [6.239, 3.278, 21.162], [4.91, 6.765, 17.105], [10.332, 6.504, 17.31], [3.726, 3.323, 18.824], [0.989, 3.277, 21.162], [6.561, 5.025, 22.983], [0.92, 1.584, 17.296], [3.434, 10.47, 12.062], [7.454, 6.486, 17.635], [2.455, 3.277, 22.556], [10.219, 3.327, 17.388], [2.104, 0.047, 16.709], [0.982, 6.779, 21.169], [2.099, 3.114, 16.353], [0.98, 10.28, 21.169], [9.002, 6.852, 18.78], [2.451, 10.28, 22.559], [8.996, 8.529, 22.926], [4.814, 3.142, 17.193], [6.236, 8.284, 17.433], [3.746, 1.53, 22.931], [3.711, 3.276, 20.974], [8.847, 3.144, 18.846], [6.231, 6.78, 21.172], [1.309, 5.027, 22.982], [10.367, 8.53, 21.455], [5.122, 5.027, 21.458], [2.55, 8.029, 17.563], [4.981, 1.668, 19.265], [10.233, 8.534, 19.302], [8.952, 10.28, 20.968], [7.428, 3.489, 17.494], [5.422, 10.253, 17.181], [6.556, 8.528, 22.985], [7.323, 0.782, 15.709], [2.292, 1.886, 18.735], [1.304, 1.533, 22.984], [9.949, 0.069, 17.152], [2.313, 8.811, 15.587], [0.136, 1.776, 15.124], [3.75, 5.028, 22.927], [8.996, 1.524, 22.928], [7.765, 8.755, 18.647], [7.826, 9.828, 13.214], [6.916, 1.833, 11.27], [4.825, 5.035, 19.369], [4.897, 8.353, 19.246], [4.806, 6.95, 13.014], [3.52, 10.295, 18.609], [9.701, 10.276, 14.836], [7.434, 2.917, 9.744], [6.31, 5.076, 16.047], [2.43, 5.064, 18.322], [8.286, 5.455, 13.711], [10.394, 6.656, 13.84], [6.124, 3.378, 8.625], [0.644, 8.188, 17.621], [4.002, 3.18, 15.537]]}, "structure_after_r2SCAN": {"cell_angstrom": [10.5, 10.5, 28.0], "elements": "Si O O Si Si Si Si O O Si Si O Si O O O O O O Si O O Si O O O O Si O Si O Si O O O O O O Si O O O Si O Si O Si Si O Si O Si Si O O Si O O O O O O O Si O Si O O O O O O O O O Hf Hf Hf O O O Hf O Hf O Hf O Hf Hf Hf O O O Hf O O Hf Hf O O Hf Hf O O O Hf O O Hf O O Hf O O O O O Hf Hf O O Hf O O Hf O O Hf Hf O O O O O O O O O O O Hf O O O O O Li O O O La La O La O O La Li Li Li", "tags": "0001100000110101011101100110010111110111010011111000110111100100101010101212122222122221221121121121212111221112112121221122122221112112112111221111111111111111", "positions_angstrom": [[0.76, 0.581, 5.708], [4.452, 4.374, 7.874], [8.65, 3.185, 6.597], [3.284, 3.823, 11.815], [8.932, 3.423, 9.984], [4.683, 7.5, 6.407], [5.706, 1.906, 5.8], [0.191, 9.733, 6.415], [2.17, 0.05, 5.055], [8.631, 1.666, 6.008], [5.516, 6.756, 11.52], [2.963, 8.806, 9.953], [9.533, 9.768, 7.557], [7.206, 3.152, 12.522], [4.379, 6.017, 5.794], [9.044, 4.405, 11.326], [1.183, 1.844, 6.633], [9.84, -0.018, 11.657], [4.517, 6.636, 10.226], [6.614, 8.818, 9.819], [5.341, 3.475, 5.536], [5.754, 9.906, 8.939], [3.492, 6.019, 13.567], [3.704, 10.429, 7.31], [3.813, 7.754, 7.763], [1.531, 0.554, 10.39], [9.44, 7.847, 12.018], [9.352, 4.511, 7.201], [2.787, 3.875, 5.897], [7.731, 4.675, 12.266], [4.206, 8.718, 5.417], [5.87, 2.496, 13.213], [9.881, 2.079, 10.092], [4.697, 3.295, 12.403], [4.157, 9.734, 14.361], [3.315, 1.757, 14.179], [7.197, 1.58, 5.258], [6.023, 8.277, 11.257], [3.123, 4.491, 8.902], [2.494, 7.151, 14.1], [8.646, 0.603, 7.25], [3.733, 3.889, 10.244], [1.56, 3.396, 6.844], [2.054, 3.38, 8.39], [3.405, 7.365, 9.285], [2.92, 5.376, 12.183], [8.73, 9.244, 11.794], [2.974, 10.394, 10.481], [10.168, 10.06, 9.01], [7.62, 7.162, 7.556], [9.89, 1.242, 5.015], [4.726, 0.668, 8.34], [3.208, 0.294, 13.508], [1.974, 3.05, 12.286], [8.622, 8.436, 7.553], [10.444, 0.578, 10.255], [7.01, 7.38, 9.07], [3.887, 1.008, 9.637], [0.729, 4.905, 14.878], [9.582, 4.357, 8.797], [0.354, 4.46, 6.566], [5.929, 2.808, 14.78], [4.675, 0.869, 5.081], [4.265, 4.461, 6.25], [7.897, 9.606, 10.407], [3.661, 10.243, 5.685], [2.483, 5.997, 9.012], [8.454, 5.859, 6.972], [5.962, 0.939, 12.863], [5.608, 1.663, 7.417], [6.58, 5.514, 11.368], [6.298, 7.531, 6.669], [0.345, 8.542, 15.166], [6.568, 1.552, 22.566], [6.77, 8.254, 15.214], [5.13, 1.551, 21.04], [1.776, 3.229, 14.326], [10.385, 5.046, 21.036], [6.242, 10.3, 20.753], [9.013, 5.045, 22.504], [3.716, 6.806, 20.56], [10.38, 1.55, 21.037], [3.715, 4.783, 14.569], [5.127, 8.552, 21.046], [3.714, 10.304, 20.557], [7.715, 10.299, 22.138], [8.974, 3.291, 20.552], [3.686, 6.695, 18.349], [7.718, 6.799, 22.138], [7.718, 3.296, 22.136], [1.739, 10.149, 13.723], [7.697, 1.334, 18.349], [3.757, 8.556, 22.518], [0.732, 4.907, 16.95], [10.199, 1.554, 18.922], [8.968, 6.801, 20.553], [6.323, 1.782, 16.921], [9.019, 10.297, 18.464], [1.316, 8.551, 22.565], [9.873, 5.024, 18.847], [2.465, 6.801, 22.142], [6.304, 10.03, 14.458], [6.251, 3.299, 20.744], [4.82, 6.743, 16.702], [10.156, 6.611, 16.797], [3.62, 3.363, 18.386], [1.002, 3.298, 20.745], [6.574, 5.047, 22.566], [0.977, 1.595, 17.044], [3.575, 10.536, 11.943], [7.356, 6.429, 17.39], [2.467, 3.298, 22.139], [10.153, 3.25, 17.009], [2.144, 0.065, 16.41], [0.994, 6.8, 20.752], [2.202, 3.262, 16.399], [0.992, 10.302, 20.751], [8.972, 6.91, 18.398], [2.463, 10.302, 22.142], [9.009, 8.551, 22.508], [4.868, 3.267, 16.88], [6.214, 8.207, 17.113], [3.758, 1.551, 22.514], [3.723, 3.297, 20.556], [8.827, 3.125, 18.464], [6.243, 6.802, 20.754], [1.321, 5.048, 22.565], [10.379, 8.551, 21.038], [5.134, 5.048, 21.041], [2.497, 8.032, 17.216], [5.006, 1.693, 18.809], [10.228, 8.555, 18.895], [8.964, 10.301, 20.551], [7.437, 3.536, 17.124], [5.526, 10.229, 16.673], [6.569, 8.55, 22.568], [7.507, 0.752, 15.435], [2.313, 1.795, 18.526], [1.316, 1.554, 22.566], [10.01, 0.104, 16.802], [2.319, 8.819, 15.258], [0.458, 1.962, 14.885], [3.762, 5.05, 22.51], [9.008, 1.546, 22.511], [7.785, 8.75, 18.239], [7.931, 9.652, 13.146], [7.131, 1.514, 11.106], [4.792, 5.052, 18.956], [4.913, 8.351, 18.847], [4.912, 6.683, 13.023], [3.608, 10.316, 18.201], [9.827, 10.583, 14.451], [7.415, 2.968, 9.805], [6.255, 5.088, 15.758], [2.299, 5.16, 18.189], [7.996, 5.415, 13.667], [10.049, 6.712, 13.991], [5.87, 4.008, 9.849], [0.563, 8.343, 17.191], [4.15, 3.027, 15.284]]}, "run_times": ["melt and quench of 2 cells with the learned potential PET-MAD, 64 runs (160 atoms): 3,018 to 5,734 s each on 4 vCPUs (AMD EPYC, Intel Xeon).", "r²SCAN relaxation, 128 runs (160 atoms): 147 to 932 s each on 16 vCPUs (AMD EPYC, Intel Xeon).", "HSE06 single point, 4 runs (160 atoms): 391 to 880 s each on 16 vCPUs (AMD EPYC, Intel Xeon)."]}